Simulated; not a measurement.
{"material": "amorphous SiO₂/largely crystalline HfO₂ with an oxide layer of 50% Mg and 50% Y", "family": "dipole layers between amorphous silica and largely crystalline hafnia", "design": {"dopant": "Mg", "codopant": "Y", "share": 50}, "added_cations_1e14_per_cm2": {"Mg": 3.63, "Y": 3.63}, "method": "Learned potentials made this structure. NEP89 quenched the two films, and PET-MAD relaxed them, and then, with every mass set to 25 u, melted the middle of the stack at 5000 K, held it at 3200 K for 4.5 ps, cooled it to 1400 K in 9 ps and then to 100 K, and relaxed it. r²SCAN at 500 eV (PAW, Γ point, dipole correction) then relaxed it for up to 12 steps, towards 0.12 eV/Å. Atoms tagged 0 stayed where the potentials put them, and those tagged 2 moved as one body. The undoped stacks' and crystalline oxides' values were calculated beforehand in the DFT code, with the same PAW files. A threshold shift is the vacuum step of a blank, which is the same stack with a layer of HfO₂, less this stack's.", "check_against_measurements": "This method missed its check: for six elements, differences between mean shifts were 0.32 V off, where 0.25 was allowed and predicting no change gives 0.44. That supports a large change's direction, and not its size. The other quantities are unchecked. Measured with Y alone, in other stacks: −0.14 V for 0.1 nm of its oxide, and −0.22 V for 0.7 nm (Zheng et al., IEEE Transactions on Electron Devices, 2022).", "limits": "There is no silicon channel, gate metal or fixed charge, and the layer was put at the interface by hand. The potentials have no explicit long-range electrostatics. PET-MAD's energies favour large dipoles more than r²SCAN's do, so it probably exaggerates differences between layers. The slab's free faces can set its gap. The melt's height is fixed by an assumed volume for each oxide, which the added thickness mostly repeats.", "note": "This is one small glass. Its step scatters from glass to glass by 0.6 to 1.2 V, depending on the layer, so only the mean of many is a prediction. A state's shares are as the DFT code divides it among the atoms, and another division would give other shares.", "zero_of_the_shifts": "The blank only adds HfO₂ to HfO₂, which should shift nothing, yet its vacuum step lies 0.26 ± 0.05 V from that of the stack with no layer, for an unknown cause. So the zero of these shifts is unsure by about that much, and those from the blank were mostly more negative than the measured ones.", "threshold_shift_of_all_cells_V": {"mean": -0.422, "standard_error": 0.072, "cells": 128, "mean_from_the_stack_with_no_layer": -0.158}, "r2SCAN": {"vacuum_step_hafnia_less_silica_eV": -1.072, "slab_gap_eV": 4.368, "highest_filled_state_shares": {"Si": 0.02, "O": 0.94, "Hf": 0.0, "Mg": 0.02, "Y": 0.01}, "lowest_empty_state_shares": {"Si": 0.0, "O": 0.4, "Hf": 0.6, "Mg": 0.0, "Y": 0.0}, "threshold_shift_V": -1.07, "largest_force_left_eV_per_angstrom": 0.09, "dopants": {"Mg": {"effective_coordination_number": 3.77, "oxygen_bond_angstrom": 2.017, "share_of_its_oxygens_on_Si": 0.64, "share_of_its_oxygens_on_Hf": 0.5}, "Y": {"effective_coordination_number": 5.3, "oxygen_bond_angstrom": 2.267, "share_of_its_oxygens_on_Si": 0.31, "share_of_its_oxygens_on_Hf": 0.62}}, "Si_O_Si_bridges": 41, "oxygens_on_one_Si": 14, "O_O_bonds": 0}, "structure_from_the_learned_potentials": {"cell_angstrom": [10.5, 10.5, 29.0], "elements": "Si Si O O O Si O Si Si O O Si O O Si O O O O O O Si O O Si Si Si Si O O O Si O O O O Si O Si O O O O O Si O O O Si O O Si O Si O O Si O O O Si O Si O O O O O Si O Si O Hf O Hf O O O O O O O O O Hf Hf Hf Hf O O O O O O O Hf Hf Hf O O O O O Hf Hf O O O O Hf O Hf O O O Hf O Hf Hf O Hf O O Hf O O O O Hf Hf Hf O Hf O O O O O Hf O Hf O O O Mg O O O O Y Mg O Y O Mg O O Mg Y O O Y", "tags": "110100111011100001001011010000100110001000000011011111000101111100111011111111111121212121222112112221222221222212122122121212212121112121111222111111111111111111", "positions_angstrom": [[3.42, 4.242, 11.773], [5.88, 7.622, 9.703], [6.332, 1.3, 5.358], [10.454, 4.172, 11.411], [5.314, 8.679, 8.566], [4.929, 1.329, 6.212], [6.166, 2.294, 10.426], [7.475, 3.292, 10.467], [3.173, 8.395, 14.608], [9.841, 3.925, 7.085], [7.146, 4.583, 11.383], [6.255, 7.65, 14.365], [4.682, 0.875, 12.343], [1.359, 10.039, 5.605], [8.41, 9.022, 7.552], [3.289, 8.158, 5.785], [5.456, 6.79, 6.581], [8.758, 2.363, 10.743], [3.045, 9.826, 7.798], [9.927, 9.384, 7.123], [4.601, 6.766, 10.181], [8.284, 3.799, 7.547], [2.318, 4.321, 12.946], [10.446, 9.842, 13.025], [10.483, 0.13, 6.25], [8.345, 9.329, 15.595], [7.74, 1.018, 6.132], [6.879, 6.454, 7.276], [4.402, 2.863, 6.292], [0.426, 1.409, 7.12], [0.361, 1.416, 11.43], [3.821, 6.833, 6.564], [3.861, 0.31, 5.522], [8.864, 3.511, 16.514], [4.891, 8.562, 14.592], [8.003, 7.577, 6.947], [0.567, 2.962, 7.511], [3.082, 6.84, 8.042], [10.349, 2.766, 10.613], [7.867, 2.301, 7.119], [8.279, 9.181, 9.144], [9.19, 0.723, 5.379], [6.716, 6.516, 8.895], [3.444, 5.372, 5.938], [4.472, 10.071, 8.571], [1.948, 3.514, 6.937], [3.601, 7.257, 17.642], [4.196, 0.31, 10.032], [2.856, 9.693, 6.168], [3.631, 2.8, 11.01], [2.992, 6.791, 14.722], [3.577, 5.841, 9.279], [6.708, 8.36, 10.89], [9.631, 0.682, 12.357], [8.104, 3.951, 9.139], [0.556, 2.949, 9.13], [3.469, 4.04, 6.887], [6.338, 6.742, 15.674], [7.447, 10.14, 6.914], [9.436, 8.077, 11.26], [6.402, 5.011, 12.768], [7.241, 4.322, 13.949], [0.363, 8.567, 11.958], [9.074, 0.255, 15.469], [3.98, 4.497, 8.392], [5.157, 0.792, 7.746], [2.798, 5.209, 10.571], [8.417, 10.415, 11.509], [4.779, 1.64, 10.955], [7.414, 4.981, 6.851], [8.228, 9.016, 10.741], [7.609, 9.291, 17.066], [7.8, 6.23, 19.516], [3.002, 9.541, 13.49], [9.507, 3.678, 18.387], [4.585, 4.882, 18.393], [9.332, 2.302, 19.906], [9.028, 1.725, 13.376], [10.246, 5.39, 14.679], [0.61, 10.067, 17.668], [8.485, 6.753, 17.711], [7.46, 4.416, 18.732], [2.391, 9.364, 23.633], [5.949, 7.152, 19.836], [2.388, 2.68, 22.108], [2.408, 3.663, 18.273], [5.888, 7.928, 22.113], [9.443, 8.649, 18.056], [4.139, 6.525, 21.627], [5.874, 2.4, 20.007], [9.39, 9.36, 23.638], [7.638, 9.047, 21.821], [2.388, 1.303, 23.58], [9.4, 7.695, 19.935], [0.548, 4.947, 17.912], [4.141, 0.014, 23.205], [2.445, 8.989, 18.037], [0.601, 5.271, 12.895], [2.389, 6.554, 23.583], [0.639, 9.047, 21.818], [0.642, 6.526, 21.626], [7.12, 1.65, 17.748], [0.639, 3.797, 21.815], [5.889, 2.68, 22.108], [7.64, 0.013, 23.206], [2.386, 4.112, 23.634], [7.637, 6.527, 21.627], [0.737, 7.534, 17.933], [4.138, 1.276, 21.624], [7.639, 5.263, 23.206], [0.641, 1.275, 21.622], [9.389, 2.679, 22.107], [9.54, 5.112, 19.918], [5.89, 4.108, 23.637], [5.881, 10.34, 19.481], [4.138, 5.264, 23.209], [7.64, 1.275, 21.623], [7.498, 0.908, 19.589], [0.64, 5.263, 23.205], [9.389, 6.55, 23.581], [0.558, 0.935, 19.401], [4.139, 3.798, 21.82], [2.414, 7.749, 19.937], [9.389, 7.929, 22.112], [2.295, 10.361, 19.612], [4.142, 9.05, 21.816], [9.389, 1.299, 23.576], [4.037, 2.337, 17.981], [2.39, 7.93, 22.111], [4.073, 0.932, 19.47], [0.64, 0.014, 23.204], [6.326, 6.649, 13.079], [4.051, 6.481, 19.48], [2.403, 2.376, 19.992], [5.888, 9.358, 23.642], [6.063, 0.731, 15.319], [9.39, 4.11, 23.635], [2.602, 4.561, 16.447], [5.9, 3.302, 18.054], [9.21, 10.3, 19.325], [0.675, 6.274, 19.551], [5.89, 1.298, 23.575], [7.64, 3.798, 21.818], [5.886, 6.549, 23.583], [2.849, 10.21, 11.678], [6.077, 4.077, 16.256], [4.033, 10.15, 17.745], [4.832, 4.606, 12.509], [0.821, 7.213, 12.733], [7.757, 2.08, 15.111], [4.894, 0.033, 14.01], [7.465, 8.741, 14.338], [8.085, 5.37, 15.783], [2.384, 5.156, 19.673], [5.926, 10.44, 17.134], [1.475, 9.122, 10.984], [9.672, 8.364, 15.869], [0.43, 9.937, 15.552], [1.186, 6.23, 16.121], [0.705, 2.412, 18.054], [2.193, 8.933, 15.831], [4.463, 5.622, 16.213]]}, "structure_after_r2SCAN": {"cell_angstrom": [10.5, 10.5, 29.0], "elements": "Si Si O O O Si O Si Si O O Si O O Si O O O O O O Si O O Si Si Si Si O O O Si O O O O Si O Si O O O O O Si O O O Si O O Si O Si O O Si O O O Si O Si O O O O O Si O Si O Hf O Hf O O O O O O O O O Hf Hf Hf Hf O O O O O O O Hf Hf Hf O O O O O Hf Hf O O O O Hf O Hf O O O Hf O Hf Hf O Hf O O Hf O O O O Hf Hf Hf O Hf O O O O O Hf O Hf O O O Mg O O O O Y Mg O Y O Mg O O Mg Y O O Y", "tags": "110100111011100001001011010000100110001000000011011111000101111100111011111111111121212121222112112221222221222212122122121212212121112121111222111111111111111111", "positions_angstrom": [[3.452, 4.043, 11.728], [5.871, 7.612, 9.7], [6.332, 1.3, 5.358], [10.346, 3.961, 11.41], [5.314, 8.679, 8.566], [4.929, 1.329, 6.212], [6.176, 2.097, 10.432], [7.479, 3.117, 10.386], [3.437, 7.792, 14.571], [9.841, 3.925, 7.085], [7.143, 4.378, 11.322], [6.432, 7.15, 14.424], [4.702, 0.639, 12.388], [1.359, 10.039, 5.605], [8.41, 9.022, 7.552], [3.289, 8.158, 5.785], [5.456, 6.79, 6.581], [8.743, 2.139, 10.561], [3.045, 9.826, 7.798], [9.927, 9.384, 7.123], [4.582, 6.772, 10.187], [8.284, 3.799, 7.547], [2.317, 4.014, 12.867], [10.652, 9.604, 12.874], [10.483, 0.13, 6.25], [8.626, 8.725, 15.56], [7.74, 1.018, 6.132], [6.879, 6.454, 7.276], [4.402, 2.863, 6.292], [0.426, 1.409, 7.12], [0.371, 1.236, 11.324], [3.821, 6.833, 6.564], [3.861, 0.31, 5.522], [9.142, 2.895, 16.406], [5.111, 8.074, 14.753], [8.003, 7.577, 6.947], [0.567, 2.962, 7.511], [3.082, 6.84, 8.042], [10.322, 2.588, 10.558], [7.867, 2.301, 7.119], [8.279, 9.181, 9.144], [9.19, 0.723, 5.379], [6.716, 6.516, 8.895], [3.444, 5.372, 5.938], [4.472, 10.071, 8.571], [1.948, 3.514, 6.937], [3.775, 6.381, 17.52], [4.216, 0.162, 10.068], [2.856, 9.693, 6.168], [3.65, 2.61, 10.968], [3.279, 6.178, 14.637], [3.576, 5.828, 9.29], [6.745, 8.277, 10.9], [9.779, 0.442, 12.336], [8.104, 3.951, 9.139], [0.556, 2.949, 9.13], [3.469, 4.04, 6.887], [6.55, 6.119, 15.637], [7.447, 10.14, 6.914], [9.53, 7.922, 11.103], [6.434, 4.718, 12.724], [7.286, 4.004, 13.865], [0.479, 8.317, 11.823], [9.332, -0.344, 15.397], [3.98, 4.497, 8.392], [5.157, 0.792, 7.746], [2.86, 5.106, 10.589], [8.486, 10.221, 11.579], [4.794, 1.458, 11.011], [7.414, 4.981, 6.851], [8.284, 8.882, 10.723], [7.898, 8.622, 17.026], [8.057, 5.391, 19.428], [3.315, 8.91, 13.395], [9.776, 2.856, 18.275], [4.876, 4.063, 18.258], [9.608, 1.445, 19.8], [9.216, 1.447, 13.409], [10.45, 4.941, 14.64], [0.874, 9.284, 17.645], [8.683, 6.001, 17.62], [7.712, 3.587, 18.683], [2.658, 8.424, 23.535], [6.201, 6.292, 19.76], [2.656, 1.74, 22.01], [2.676, 2.808, 18.146], [6.155, 6.988, 22.015], [9.694, 7.839, 17.988], [4.406, 5.585, 21.529], [6.136, 1.527, 19.903], [9.657, 8.42, 23.54], [7.905, 8.107, 21.722], [2.655, 0.364, 23.482], [9.678, 6.812, 19.842], [0.845, 4.121, 17.799], [4.408, -0.926, 23.107], [2.692, 8.167, 17.966], [0.651, 5.024, 12.808], [2.656, 5.614, 23.485], [0.906, 8.107, 21.719], [0.909, 5.586, 21.528], [7.462, 0.891, 17.645], [0.906, 2.857, 21.717], [6.156, 1.74, 22.01], [7.907, -0.927, 23.108], [2.654, 3.172, 23.536], [7.904, 5.587, 21.529], [0.982, 6.724, 17.825], [4.405, 0.336, 21.526], [7.906, 4.324, 23.108], [0.908, 0.335, 21.524], [9.656, 1.739, 22.009], [9.818, 4.258, 19.785], [6.157, 3.168, 23.539], [6.166, 9.505, 19.331], [4.406, 4.324, 23.11], [7.907, 0.335, 21.525], [7.789, 0.06, 19.465], [0.907, 4.323, 23.107], [9.657, 5.61, 23.482], [0.848, 0.107, 19.331], [4.406, 2.858, 21.722], [2.666, 6.862, 19.842], [9.656, 6.989, 22.014], [2.575, 9.488, 19.56], [4.409, 8.11, 21.718], [9.656, 0.359, 23.478], [4.314, 1.49, 17.886], [2.657, 6.99, 22.012], [4.349, 0.068, 19.376], [0.907, -0.926, 23.106], [6.357, 6.338, 13.025], [4.305, 5.623, 19.363], [2.65, 1.495, 19.876], [6.156, 8.418, 23.544], [6.273, 0.085, 15.271], [9.657, 3.17, 23.537], [2.925, 3.718, 16.322], [6.168, 2.481, 17.98], [9.484, 9.434, 19.296], [0.952, 5.421, 19.442], [6.157, 0.358, 23.477], [7.907, 2.858, 21.72], [6.153, 5.609, 23.485], [3.056, 9.772, 11.668], [6.38, 3.24, 16.163], [4.285, 9.302, 17.669], [4.854, 4.316, 12.516], [0.835, 6.969, 12.664], [7.931, 1.464, 15.152], [5.041, -0.446, 13.946], [7.702, 8.159, 14.34], [8.372, 4.768, 15.671], [2.666, 4.279, 19.559], [6.151, 9.656, 17.02], [1.66, 8.781, 10.877], [9.93, 7.747, 15.81], [0.69, 9.32, 15.576], [1.562, 5.433, 16.064], [0.972, 1.581, 17.945], [2.427, 8.309, 15.761], [4.781, 4.795, 16.063]]}, "run_times": ["melt and quench of 2 cells with the learned potential PET-MAD, 64 runs (162 atoms): 3,751 to 5,517 s each on 4 vCPUs (AMD EPYC).", "r²SCAN relaxation, 128 runs (162 atoms): 134 to 1,151 s each on 16 vCPUs (AMD EPYC, Intel Xeon).", "HSE06 single point, 4 runs (162 atoms): 426 to 586 s each on 16 vCPUs (AMD EPYC)."]}